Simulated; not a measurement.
{"formula": "Sc5Ir4In", "space_group": "P4/mmm", "property": "electric field gradients and quadrupole couplings", "method": {"name": "r²SCAN", "program": "dft", "known_error": "These runs use's own PAW data, which differ from the ground state's."}, "notes": ["The gradients are for atoms at rest. Vzz is the tensor's principal value of largest size. A coupling is the size of eQVzz/h, for the isotope's tabulated quadrupole moment Q (Stone, IAEA, INDC(NDS)-0833, 2021). A site's number counts its element's sites in the structure's order.", "Spin–orbit coupling is left out, which can move the gradients at and beside Ir and In. In our tests it moved some heavy elements' by next to nothing, and Bi's in Bi₂Se₃ by over half."], "caution": "Some of these results are doubtful; see the notes after them.", "values": {"sites": {"Sc1": {"Vzz_1e21_V_per_m2": -1.13, "asymmetry": 0.0, "isotope": "45Sc", "quadrupole_coupling_size_MHz": 5.99, "highest_NQR_line_MHz": 1.28}, "Sc2": {"Vzz_1e21_V_per_m2": -1.2, "asymmetry": 0.0, "isotope": "45Sc", "quadrupole_coupling_size_MHz": 6.39, "highest_NQR_line_MHz": 1.37}, "Sc3": {"Vzz_1e21_V_per_m2": -0.14, "asymmetry": 0.0, "isotope": "45Sc", "quadrupole_coupling_size_MHz": 0.744, "highest_NQR_line_MHz": 0.159}, "Ir1": {"Vzz_1e21_V_per_m2": 12.0, "asymmetry": 0.0, "Vzz_axis": "along c", "isotope": "191Ir", "quadrupole_coupling_size_MHz": 238, "highest_NQR_line_MHz": 119}, "Ir2": {"Vzz_1e21_V_per_m2": 10.2, "asymmetry": 0.0, "Vzz_axis": "along c", "isotope": "191Ir", "quadrupole_coupling_size_MHz": 200, "highest_NQR_line_MHz": 100}, "In": {"Vzz_1e21_V_per_m2": -9.59, "asymmetry": 0.0, "isotope": "115In", "quadrupole_coupling_size_MHz": 179, "highest_NQR_line_MHz": 29.8}}}, "structure": {"cell": {"a": 3.151, "c": 18.019}, "sites": [["Sc", "1a", 0, 0, 0], ["Sc", "2g", 0, 0, 0.1836], ["Sc", "2g", 0, 0, 0.3685], ["Ir", "2h", 0.5, 0.5, 0.0921], ["Ir", "2h", 0.5, 0.5, 0.2782], ["In", "1d", 0.5, 0.5, 0.5]], "relaxed_in": "r²SCAN", "starting_structure": "a calculated one from the Alexandria database"}, "ground_state": {"method": "r²SCAN", "program": "dft", "energy_above_hull_meV_per_atom": 0, "magnetic_order": "none"}, "notes_on_the_results": {"notes": ["By Löwdin's projections in the DFT code, Ir1's d orbitals hold 8.12 electrons, and dxy + dx²−y² − (dxz + dyz)/2 − dz² is −0.05, with z along the axis of Vzz; Ir2's d orbitals hold 8.10 electrons, and dxy + dx²−y² − (dxz + dyz)/2 − dz² is −0.09, with z along the axis of Vzz. These counts move charge from anions to cations, so they compare only between sites with like neighbours, and to about 0.03 electron. A positive imbalance makes Vzz more positive, but uneven p orbitals, which aren't counted, often outweigh it.", "The gradient at Ir1 and Ir2 is less sure than the known error says.", "At Sc1, Sc2, Sc3 and In, a coarser mesh of k-points may change the gradient by up to a quarter, or by 0.04 × 10²¹ V/m² where it is small."]}, "run_times": {"this_property": ["r²SCAN single point with electric field gradients (10 atoms, 2,166 k-points): 94 s on 4 vCPUs (Intel Xeon).", "r²SCAN single point with electric field gradients on a coarser k-mesh as a check (10 atoms, 1,176 k-points): 37 s on 4 vCPUs (Intel Xeon).", "r²SCAN single point (10 atoms, 484 k-points): 27 s on 4 vCPUs (AMD EPYC).", "Together these used 11 vCPU-minutes."]}}